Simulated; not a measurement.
{"formula": "Y5CoTe2", "space_group": "Pnma", "property": "altermagnetism and spin splitting", "method": {"name": "r²SCAN+rVV10", "program": "dft", "known_error": "Its classing of a given order agreed with a second analysis for all 137 antiferromagnets in our tests, so it is as sure as the calculated order and structure."}, "notes": ["The values leave out spin–orbit coupling.", "The remaining notes are on the crystal's structure and ground state.", "r²SCAN+rVV10 can give a metal moments that are too large, or that the real one lacks, and can choose the wrong order."], "values": {"is_altermagnet": false, "largest_spin_moment_within_a_sphere_μB": 1.15, "best_other_order_less_best_altermagnet_meV_per_magnetic_atom": -34}, "structure": {"cell": {"a": 12.338, "b": 8.604, "c": 7.949}, "sites": [["Y", "4c", 0.0011, 0.25, 0.0497], ["Y", "4c", 0.1868, 0.25, 0.6307], ["Y", "4c", 0.2975, 0.25, 0.1622], ["Y", "8d", 0.07, 0.5456, 0.3274], ["Co", "4c", 0.0122, 0.25, 0.4167], ["Te", "8d", 0.1754, 0.008, 0.9418]], "relaxed_in": "r²SCAN+rVV10", "starting_structure": "a calculated one from the Alexandria database"}, "ground_state": {"method": "r²SCAN+rVV10", "program": "dft", "energy_above_hull_meV_per_atom": 23, "magnetic_order": "antiferromagnetic"}, "notes_on_the_results": {"notes": ["In the calculated order, spins are opposed in all of the Co–Co pairs at 4.51 Å. The real crystal's pattern can be another.", "It isn't an altermagnet, since an inversion takes one spin's atoms to the other's, which makes the two spins' bands the same at every k-point. Of the orders that were searched, the best altermagnet lies 34 meV per Co higher. That compares the best order of each sort on the structure and k-points of the search's rougher runs, and so leaves out what each gains by relaxing."]}}